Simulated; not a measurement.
{"formula": "Ba2CuTeO6", "space_group": "P-1", "property": "the gap and the moments in a hybrid functional", "method": {"name": "a hybrid functional, starting from the crystal as relaxed in r²SCAN", "program": "dft", "settings": {"hybrid": "B3LYP"}, "run_in": "B3LYP", "as_run": ["The DFT code calculated the crystal as relaxed in r²SCAN, with no atom moved and in its magnetic order, in B3LYP, which has 20% exact exchange at every range, with parameters fitted to molecules."], "in_general": "Bands and any moments are made self-consistent in the hybrid from the ground state's magnetic order, with atoms held and without spin–orbit coupling. The less a crystal screens, the more exact exchange it needs. In our tests against 125 nonmagnetic solids' measured gaps, HSE06 was mostly nearer where PBE0 gave under 5 eV, which averaged 0.5 too wide. PBE0 was nearer above. Beyond 6.5 eV both fell short. The DFT code gives the levels and the moments, and our own scripts find the band edges among them."}, "notes": ["The DFT code calculated the crystal as relaxed in r²SCAN, with no atom moved and in its magnetic order, in B3LYP, which has 20% exact exchange at every range, with parameters fitted to molecules."], "structure": {"cell": {"a": 5.722, "b": 5.878, "c": 10.138, "alpha": 74.19, "beta": 88.72, "gamma": 61.06}, "sites": [["Ba", "2i", 0.1278, 0.7388, 0.3772], ["Ba", "2i", 0.2929, 0.4345, 0.8517], ["Cu", "2i", 0.3962, 0.1837, 0.2152], ["Te", "1a", 0, 0, 0], ["Te", "1f", 0.5, 0, 0.5], ["O", "2i", 0.1547, 0.6386, 0.1251], ["O", "2i", 0.1622, 0.0957, 0.1268], ["O", "2i", 0.1665, 0.1998, 0.3757], ["O", "2i", 0.328, 0.8826, 0.9105], ["O", "2i", 0.3709, 0.2756, 0.5931], ["O", "2i", 0.3798, 0.7963, 0.6418]], "relaxed_in": "r²SCAN", "starting_structure": "a calculated one from the Open Quantum Materials Database"}, "values": {"band_gap_by_B3LYP_in_eV": 3.44}, "notes_on_the_results": {"notes": ["Band gap (B3LYP): 3.44 eV, indirect. The least direct gap is 3.51 eV. That is in the zone of the magnetic cell, which is twice as large as the crystal's primitive cell and folds its bands. r²SCAN's own gap is 1.19 eV, and its least direct gap is 1.24 eV.", "Moments in B3LYP: Cu 0.70 (0.64 before) μB, with a net moment of 0.00 μB per formula unit."]}, "run_times": {"this_calculation": ["B3LYP single point with band energies (40 atoms, 12 k-points, bands at 6 k-points, spin-polarised): 64 s on 32 vCPUs (AMD EPYC)."]}}